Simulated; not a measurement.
{"formula": "BaV6O11", "space_group": "P6_3/mmc", "property": "the elastic constants, and the bulk, shear and Young's moduli", "method": {"name": "small strains, starting from the crystal as relaxed in r²SCAN+D3", "program": "our DFT code", "run_in": "r²SCAN+D3", "as_run": ["Our DFT code strained the relaxed crystal, in r²SCAN+D3."], "in_general": "The cell is strained slightly along each independent direction, its atoms are relaxed, and the elastic constants are read from the stresses, in the ground state's own method and magnetic order. The moduli are Hill's means for a dense polycrystal at 0 K. They say how a perfect crystal gives at first, and nothing of when it yields or breaks. Our DFT code, VASP or ABINIT gives the forces and stresses, and our own scripts fit the constants to them. Outside our DFT code they also relax the atoms, and they correct VASP's stress for its cutoff.", "caveats": ["The ground state's runs didn't search the filling of the open d or f shell, so a state of lower energy, perhaps with a gap, may have been missed."]}, "notes": ["Our DFT code strained the relaxed crystal, in r²SCAN+D3."], "structure": {"cell": {"a": 5.787, "c": 13.172}, "sites": [["Ba", "2c", "1/3", "2/3", 0.25], ["V", "2d", "1/3", "2/3", 0.75], ["V", "4e", 0, 0, 0.1471], ["V", "6g", 0.5, 0, 0], ["O", "4f", "1/3", "2/3", 0.586], ["O", "6h", 0.8502, 0.7004, 0.25], ["O", "12k", 0.1705, 0.341, 0.0792]], "relaxed_in": "r²SCAN+D3", "starting_structure": "a calculated one from the Materials Project"}, "values": {"bulk_modulus_in_GPa": 208, "shear_modulus_in_GPa": 97, "Young's_modulus_in_GPa": 251}, "notes_on_the_results": {"notes": ["Elastic constants in GPa (atoms relaxed under strains of about 2%, x along a and y in the plane of a and b): C₁₁ = 358, C₁₂ = 176, C₁₃ = 129, C₃₃ = 301, C₄₄ = 99.2.", "A polycrystal, by Hill's mean: bulk modulus 208 GPa, shear modulus 96.5 GPa, Young's modulus 251 GPa, Poisson's ratio 0.30."]}, "run_times": {"this_calculation": ["Our DFT code, r²SCAN+D3 relaxation in a fixed cell for the elastic constants, 5 runs (36 atoms, 864 k-points, spin-polarised): from 3.4 min (3 steps) to 1.9 h (6 steps) on 16 vCPUs, summing to 3.3 h."]}}